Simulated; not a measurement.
{"formula": "GaAsO4", "space_group": "P3_121", "property": "point defect", "of": {"defect": "Si on Ga's site"}, "method": {"name": "HSE06 supercell at one k-point, with the atoms held where r²SCAN left them after a search in PBEsol, and corrected for its size", "program": "VASP 6.6.1, with our DFT code for the band gap and the permittivities, and pydefect 0.10.1 for the correction", "known_error": "Twenty donors' levels were 0.13 eV from measured ones on average, but the eight deeper than 0.1 eV were 0.3 off and the worst 1.2."}, "notes": ["Charges from +1 to −1 were calculated, in a supercell of 72 atoms whose images lie 10.0 Å apart. There, at one mean-value k-point, away from Γ, VASP relaxed nine defect structures with PBEsol, and then, with r²SCAN, the best at each charge that the defect held. A relaxation stops, often at its first step in the second functional, once it is predicted to gain under 4 meV more in the first or 8 meV in the second, and that gain is counted. One that runs out of steps may have up to 50 meV left. The size correction (after Kumagai and Oba) uses a static permittivity of 5.9 to 6.0 by axis.", "Only the nearest neighbours are listed, so longer bonds may be left out.", "The remaining notes are on the crystal's structure and ground state.", "The gap in r²SCAN is typically 20 to 30% too narrow, by our tests."], "caution": "Some of these results are doubtful; see the notes after them.", "structure": {"cell": {"a": 4.999, "c": 11.439}, "sites": [["Ga", "3a", 0.451, 0, "1/3"], ["As", "3b", 0.4491, 0, "5/6"], ["O", "6c", 0.0801, 0.6825, 0.2836], ["O", "6c", 0.1014, 0.7044, 0.7949]], "relaxed_in": "r²SCAN", "starting_structure": "a measured one from the Crystallography Open Database"}, "values": {"host_band_gap_eV": 5.41, "stable_charges": null, "transition_levels": [{"charges": "+1/-1", "above_valence_band_eV": null, "below_conduction_band_eV": null}]}, "ground_state": {"method": "r²SCAN", "program": "our DFT code", "energy_above_hull_meV_per_atom": 0, "magnetic_order": "none"}, "notes_on_the_results": {"notes": ["VASP then ran HSE06 on three of the defect's structures and on the perfect cell, with the atoms held. Those are the states that were stable in r²SCAN or might become so, and the hybrid hasn't tested any other charge. The valence-band top is the perfect cell's highest level, moved by r²SCAN's step from its k-point to the true top, and the gap of 5.4 eV is HSE06's by our DFT code.", "As the Fermi level rises through the gap, the defect's charge seems to go from +1 to −1. (+1/−1) isn't settled: at a charge of 0, the study in r²SCAN, with self-interaction taken out, traps its electron, and the hybrid binds it less than that study does, and by under 0.6 eV if at all, on a structure from that study. Whatever that state's energy, the charges +1 and −1 cross 4.76 eV above the valence-band top and 0.64 eV below the conduction-band bottom, so the donor level is at least that deep. The charge of −1 may not be stable at all, since the state at a charge of 0 may lie lower.", "Counting from the valence-band top, the study from r²SCAN's energies, in the same gap, has (+1/0) at 4.31 eV; (0/−1) unsettled at 4.89 eV. That study's energy at a charge of 0 isn't plain r²SCAN's, whose self-interaction tends to spread a carrier. The trapped electron's energy is taken from its orbital, as calculated in the same structure without that carrier. Not all of that study's levels are settled.", "At a charge of +1, it has 4 O at 1.63 Å, where Ga had 4 O at 1.83 Å. At a charge of −1, it has 4 O at 1.58 to 1.65 Å, where Ga had 4 O at 1.83 Å, and one O atom has moved 1.1 Å away from the defect's site.", "With self-interaction taken out, the study in r²SCAN traps an electron 1.09 eV from the conduction-band bottom, at a charge of 0. Methods can differ by half an eV or more on such a carrier, even on one structure.", "At a charge of −1 the extra electrons spread widely from each of the search's usual starting structures that settled in PBEsol, whose conduction band lies too low. So four distorted starting structures were relaxed again at a k-point where that band lies 0.89 eV higher. The lowest structure that kept those electrons localised was relaxed in r²SCAN at the usual k-point, and kept them there too.", "These further numbers aren't settled. A state at a charge of 0 isn't counted, since a carrier is bound less than in r²SCAN with its self-interaction taken out. If it is counted, then by HSE06's own states, at +1, 0 and −1, the metastable (+1/0) lies 0.23 eV below the conduction-band bottom.", "HSE06 often makes so wide a gap too narrow, by a few tenths of an eV or, in the widest, by over 2 eV, so levels may lie further from one edge or both than is given, and one just inside the true gap may be missed."]}, "run_times": {"this_property": ["Our DFT code, r²SCAN single point (18 atoms, 50 k-points): 8 s on 4 vCPUs (AMD EPYC 9R45).", "Our DFT code, HSE06 single point (18 atoms, 36 k-points): 29 s on 16 vCPUs (AMD EPYC).", "Our DFT code, r²SCAN single point with band energies (18 atoms, 72 k-points, bands at 4 k-points): 12 s on 4 vCPUs (Intel Xeon 6975P-C).", "Our DFT code, r²SCAN DFPT Γ-point phonons, permittivity and Born charges with their ground state (18 atoms, 50 k-points, further k-points of its own for the field's response): 1.8 min on 4 vCPUs (Intel Xeon 6975P-C).", "pydefect, finite-size charge corrections, 17 runs: 2 to 3 s each on 4 vCPUs, summing to 35 s.", "Its runs, timed or not, include those on the perfect crystal, and the semilocal search for the defect's structures."]}}